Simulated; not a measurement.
{"material": "amorphous Sc₀.₆La₀.₄O₁.₅ on GaN", "family": "amorphous insulators on GaN and silicon carbide", "design": {"channel": "GaN", "host": "Sc", "guest": "La", "share": 0.4, "nitrogen": 0}, "what": "one cell of amorphous Sc₀.₆La₀.₄O₁.₅", "formula": "La16Sc24O60", "method": "Quenched from the melt with the learned potential PET-MAD, which also gave the vibrations, and relaxed with its cell in r²SCAN (our DFT code). The gap with vibrations is from one snapshot, so its difference from the gap at rest is noisy. A gap is at Γ. It passes over one filled level for every 20 anions, and up to as many empty ones that are spread over fewer than ten atoms. The optical permittivity is from r²SCAN in VASP.", "check_against_measurements": {"summary": "Barriers for holes were compared with 18 photoemission values from three groups, mostly of simple oxides on GaN. A change of insulator within one group's values was 0.63 eV off, against 1.03 eV for predicting no change, but among the metal oxides alone it was hardly better than predicting no change. Barriers for electrons failed the same check (1.6 eV off, no better than no change), and oxynitrides, the interface's own dipole and the other properties are unchecked.", "properties": {"barrier for holes": {"bar": "missed, with an error in a change of 0.63 eV, where 0.5 was allowed and predicting no change gives 1.03", "least_change_taken_as_resolved": "0.65 eV"}}, "failed": {"barrier for electrons": "an error in a change of 1.63 eV, against a bar of 0.50 and 1.60 for predicting no change"}}, "known_limit": "Against 12 measured cases on GaN and SiC, ten of this method's conduction edges were within about 0.8 eV, as often high as low. MgO's was about 3 eV too low, and that of an oxide of Al and Ti 1.5 eV too high. So a change in the barrier for electrons between insulators was no better than predicting none.", "caveats": ["By our own rule, a cell is partly crystallised if its cations' strongest Bragg peak is over half a perfect crystal's. Glassy ones have 0.15 to 0.4 of it, and some lie between.", "The hybrid's gaps of these glasses can miss those of real films by about 2 eV either way. Silica's is 9.9 eV against a measured 8.9 (Afanas'ev and Stesmans, 2000), and MgO's barriers on GaN are 2.3 eV for holes and 0.1 for electrons, against a measured 1.2 and 2.8 (Supardan and colleagues, 2019)."], "quench_ps": 14.1, "partly_crystallised": false, "density_g_cm3": 4.832, "optical_permittivity_zz": 4.182, "gap_ev": {"r2scan": 4.288, "hse06": 5.346, "dielectric_dependent_pbe0": 5.994, "dielectric_dependent_pbe0_with_vibrations": 5.756}, "cations": {"La": {"anions_around": 6.875, "median_bond_angstrom": 2.462}, "Sc": {"anions_around": 5.625, "median_bond_angstrom": 2.094}}, "largest_force_left_ev_angstrom": 0.04, "structure_from_learned_potential": {"lattice_angstrom": [[11.321, 0.0, 0.0], [0.0, 11.321, 0.0], [0.0, 0.0, 11.321]], "sites_fractional": [["Sc", 0.9693, 0.49, 0.7333], ["Sc", 0.5104, 0.6019, 0.8334], ["O", 0.2869, 0.2801, 0.7414], ["La", 0.1144, 0.28, 0.2173], ["La", 0.9221, 0.9917, 0.718], ["O", 0.1234, 0.0819, 0.7033], ["Sc", 0.7625, 0.318, 0.122], ["La", 0.451, 0.4191, 0.5633], ["O", 0.0933, 0.5616, 0.6075], ["O", 0.2121, 0.4517, 0.3207], ["Sc", 0.687, 0.3782, 0.7476], ["O", 0.0221, 0.3423, 0.4729], ["Sc", 0.0117, 0.5012, 0.0635], ["La", 0.8167, 0.1095, 0.3483], ["O", 0.8436, 0.2836, 0.2703], ["O", 0.4774, 0.8251, 0.416], ["O", 0.5523, 0.274, 0.686], ["Sc", 0.9022, 0.2614, 0.5966], ["O", 0.488, 0.0438, 0.6999], ["O", 0.8298, 0.4432, 0.8491], ["La", 0.7793, 0.4218, 0.3965], ["Sc", 0.2323, 0.6536, 0.6724], ["Sc", 0.1424, 0.1755, 0.8454], ["O", 0.7153, 0.965, 0.6554], ["O", 0.679, 0.4764, 0.1183], ["O", 0.0227, 0.3141, 0.7465], ["O", 0.1528, 0.1776, 0.0314], ["O", 0.2523, 0.8902, 0.3145], ["Sc", 0.4483, 0.3078, 0.2886], ["O", 0.6173, 0.9749, 0.935], ["Sc", 0.6015, 0.1048, 0.0696], ["O", 0.0604, 0.8604, 0.6253], ["La", 0.2677, 0.9388, 0.7015], ["O", 0.3825, 0.2615, 0.4541], ["La", 0.1888, 0.224, 0.5564], ["Sc", 0.2947, 0.7345, 0.3961], ["Sc", 0.4848, 0.7189, 0.5651], ["Sc", 0.2034, 0.8112, 0.1611], ["O", 0.975, 0.1152, 0.8848], ["La", 0.6862, 0.8645, 0.4119], ["O", 0.3009, 0.0767, 0.8673], ["O", 0.4054, 0.5973, 0.4607], ["Sc", 0.5165, 0.392, 0.0384], ["Sc", 0.0735, 0.5056, 0.4146], ["La", 0.2514, 0.4418, 0.8788], ["Sc", 0.8773, 0.2613, 0.8869], ["O", 0.2004, 0.9394, 0.0482], ["O", 0.7877, 0.2104, 0.7297], ["O", 0.449, 0.2346, 0.9724], ["O", 0.8854, 0.6373, 0.0406], ["O", 0.5866, 0.2583, 0.1779], ["O", 0.9298, 0.3427, 0.0465], ["O", 0.2485, 0.0438, 0.5011], ["O", 0.8843, 0.5954, 0.4572], ["O", 0.7288, 0.2211, 0.9818], ["O", 0.0303, 0.8563, 0.2006], ["O", 0.5051, 0.7683, 0.7358], ["Sc", 0.7435, 0.5498, 0.968], ["La", 0.0767, 0.9516, 0.4098], ["O", 0.6087, 0.0576, 0.4395], ["O", 0.1367, 0.6551, 0.093], ["Sc", 0.7575, 0.6052, 0.61], ["O", 0.5715, 0.4282, 0.3868], ["O", 0.9482, 0.1002, 0.533], ["O", 0.3056, 0.7758, 0.5735], ["O", 0.7416, 0.0207, 0.1638], ["Sc", 0.2683, 0.535, 0.1705], ["Sc", 0.9884, 0.7194, 0.5503], ["O", 0.6494, 0.6853, 0.4967], ["O", 0.8189, 0.435, 0.6188], ["O", 0.4286, 0.4509, 0.1887], ["O", 0.0664, 0.537, 0.8755], ["O", 0.3608, 0.5463, 0.7237], ["O", 0.3118, 0.1954, 0.226], ["O", 0.3428, 0.6874, 0.2272], ["O", 0.0186, 0.0999, 0.2719], ["O", 0.8937, 0.8408, 0.4322], ["O", 0.9829, 0.4996, 0.2492], ["La", 0.9189, 0.6985, 0.2598], ["Sc", 0.6408, 0.1291, 0.6032], ["O", 0.7052, 0.7436, 0.2395], ["O", 0.6436, 0.6871, 0.9275], ["O", 0.1119, 0.695, 0.4054], ["O", 0.6013, 0.449, 0.8908], ["La", 0.0426, 0.7404, 0.9149], ["O", 0.7511, 0.2423, 0.4953], ["La", 0.0053, 0.0237, 0.0735], ["La", 0.5385, 0.6103, 0.2835], ["Sc", 0.5891, 0.9196, 0.7726], ["La", 0.405, 0.031, 0.3547], ["O", 0.9028, 0.8872, 0.9322], ["O", 0.8928, 0.6683, 0.7028], ["O", 0.4018, 0.5285, 0.9706], ["O", 0.459, 0.0251, 0.1421], ["La", 0.7303, 0.8422, 0.0434], ["O", 0.2107, 0.7592, 0.8046], ["O", 0.6055, 0.5336, 0.6783], ["Sc", 0.43, 0.1845, 0.8014], ["Sc", 0.3152, 0.0931, 0.0543], ["O", 0.1741, 0.4206, 0.071]]}, "structure_after_r2scan": {"lattice_angstrom": [[11.088, -0.137, 0.234], [-0.137, 11.736, -0.066], [0.234, -0.066, 11.261]], "sites_fractional": [["Sc", 0.9728, 0.4913, 0.7234], ["Sc", 0.5118, 0.6009, 0.8402], ["O", 0.2828, 0.273, 0.7406], ["La", 0.1113, 0.2828, 0.2217], ["La", 0.9222, 0.9961, 0.7215], ["O", 0.1246, 0.0766, 0.7071], ["Sc", 0.7582, 0.3177, 0.121], ["La", 0.4496, 0.4229, 0.5648], ["O", 0.0952, 0.5665, 0.5939], ["O", 0.21, 0.4569, 0.3087], ["Sc", 0.6855, 0.3803, 0.7449], ["O", 0.0238, 0.3444, 0.4636], ["Sc", 0.0091, 0.5033, 0.079], ["La", 0.8161, 0.1104, 0.344], ["O", 0.8524, 0.2751, 0.258], ["O", 0.4715, 0.8281, 0.4348], ["O", 0.5497, 0.2758, 0.6817], ["Sc", 0.9032, 0.2631, 0.5929], ["O", 0.4906, 0.0464, 0.7038], ["O", 0.8313, 0.4453, 0.8415], ["La", 0.7913, 0.4144, 0.3929], ["Sc", 0.2183, 0.647, 0.7005], ["Sc", 0.1462, 0.1699, 0.8477], ["O", 0.7167, 0.971, 0.6494], ["O", 0.6782, 0.471, 0.1202], ["O", 0.0211, 0.3169, 0.7388], ["O", 0.1497, 0.1786, 0.0351], ["O", 0.2577, 0.8829, 0.3159], ["Sc", 0.4434, 0.307, 0.2904], ["O", 0.6264, 0.9703, 0.9335], ["Sc", 0.6167, 0.0975, 0.0681], ["O", 0.055, 0.8664, 0.6186], ["La", 0.267, 0.9355, 0.6931], ["O", 0.3732, 0.272, 0.4582], ["La", 0.184, 0.2158, 0.554], ["Sc", 0.2972, 0.7326, 0.3992], ["Sc", 0.4765, 0.7129, 0.5749], ["Sc", 0.208, 0.8115, 0.162], ["O", 0.9689, 0.1215, 0.8882], ["La", 0.6839, 0.8651, 0.4288], ["O", 0.2991, 0.0757, 0.8685], ["O", 0.4088, 0.5958, 0.4581], ["Sc", 0.5129, 0.3887, 0.0391], ["Sc", 0.0773, 0.5095, 0.4125], ["La", 0.2531, 0.4284, 0.8799], ["Sc", 0.8785, 0.2669, 0.8801], ["O", 0.2084, 0.946, 0.0608], ["O", 0.7824, 0.2159, 0.728], ["O", 0.4273, 0.2517, 0.9655], ["O", 0.8864, 0.6318, 0.0426], ["O", 0.5831, 0.2521, 0.1777], ["O", 0.9215, 0.3585, 0.0343], ["O", 0.2523, 0.0419, 0.4965], ["O", 0.8818, 0.5956, 0.4569], ["O", 0.7223, 0.2259, 0.9781], ["O", 0.0293, 0.853, 0.1958], ["O", 0.5096, 0.769, 0.7426], ["Sc", 0.7454, 0.5434, 0.9689], ["La", 0.0755, 0.952, 0.4074], ["O", 0.6075, 0.0568, 0.4396], ["O", 0.1385, 0.654, 0.0963], ["Sc", 0.7578, 0.6014, 0.6049], ["O", 0.5792, 0.4275, 0.3899], ["O", 0.9594, 0.1074, 0.5344], ["O", 0.2931, 0.7574, 0.5827], ["O", 0.7505, 0.0218, 0.1562], ["Sc", 0.2783, 0.5393, 0.1577], ["Sc", 0.9929, 0.721, 0.5486], ["O", 0.6475, 0.6898, 0.5056], ["O", 0.819, 0.4326, 0.6122], ["O", 0.4302, 0.4463, 0.1932], ["O", 0.0963, 0.554, 0.8389], ["O", 0.3593, 0.551, 0.7312], ["O", 0.3084, 0.1958, 0.2304], ["O", 0.352, 0.685, 0.2274], ["O", 0.0219, 0.0954, 0.2716], ["O", 0.8945, 0.8343, 0.4354], ["O", 0.9709, 0.4971, 0.2538], ["La", 0.9169, 0.6996, 0.2655], ["Sc", 0.6402, 0.1315, 0.6038], ["O", 0.7055, 0.7509, 0.2432], ["O", 0.6443, 0.6775, 0.938], ["O", 0.1104, 0.6944, 0.395], ["O", 0.5984, 0.4503, 0.8917], ["La", 0.0406, 0.739, 0.9259], ["O", 0.7547, 0.2382, 0.4919], ["La", 0.0055, 0.0208, 0.075], ["La", 0.5448, 0.6026, 0.2866], ["Sc", 0.587, 0.9234, 0.771], ["La", 0.4104, 0.0257, 0.3488], ["O", 0.906, 0.8855, 0.933], ["O", 0.8923, 0.6612, 0.6996], ["O", 0.3958, 0.527, 0.9812], ["O", 0.4607, 0.031, 0.1374], ["La", 0.7259, 0.8356, 0.0431], ["O", 0.2044, 0.7797, 0.8095], ["O", 0.6039, 0.5306, 0.6821], ["Sc", 0.4265, 0.1867, 0.7987], ["Sc", 0.3137, 0.0986, 0.0574], ["O", 0.1684, 0.4235, 0.0701]]}, "run_times": ["r²SCAN and HSE06 on the channel's crystal in our DFT code (4 atoms): 11 s on 16 vCPUs (Intel Xeon).", "melt, quench and vibrations of the glass with PET-MAD, 6 runs (100 atoms): 1,692 to 2,012 s each on 4 vCPUs (AMD EPYC).", "r²SCAN relaxation of the glass in our DFT code, 6 runs (100 atoms): 200 to 399 s each on 16 vCPUs (AMD EPYC, Intel Xeon).", "levels of the glass in our DFT code, once with HSE06 and twice with dielectric-dependent PBE0, 6 runs (100 atoms): 235 to 506 s each on 16 vCPUs (AMD EPYC, Intel Xeon).", "melt and quench of the insulator on the channel with PET-MAD, 10 runs (282 atoms): 1,252 to 2,584 s each on 16 vCPUs (AMD EPYC).", "r²SCAN relaxation of the stack in our DFT code, 10 runs (372 atoms): 445 to 986 s each on 16 vCPUs (Intel Xeon)."]}